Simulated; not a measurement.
{"formula": "C10H10Cl2O3", "space_group": "P2_1", "property": "band gap", "method": {"name": "HSE06, without phonons or spin–orbit coupling, but for the values that name the coupling", "program": "dft", "known_error": "In our tests on crystals of molecules or rare-gas atoms, HSE06's gap was 2 to 4.6 eV narrower than our G₀W₀'s and 3.8 narrower than one measured band gap, though 0.3 above one edge of absorption."}, "notes": ["Coordinates of k are in the reciprocal axes of the conventional cell."], "values": {"band_gap_eV": 5.01, "gap_type": "indirect, but nearly direct", "valence_top_at": "zone-boundary point k = (0.5, 0, 0)", "conduction_bottom_at": "zone-boundary point k = (0, 0, 0.5)", "least_direct_gap_eV": 5.03, "least_direct_gap_at": "zone-boundary point k = (0.5, 0, −0.5)", "band_gap_with_spin_orbit_eV": 5.01}, "structure": {"cell": {"a": 7.701, "b": 8.702, "c": 7.964, "beta": 110.52}, "sites": [["C", "2a", 0.0012, 0, 0.2892], ["C", "2a", 0.0862, 0.5861, 0.5967], ["C", "2a", 0.2007, 0.048, 0.3236], ["C", "2a", 0.2445, 0.0656, 0.1536], ["C", "2a", 0.2472, 0.9426, 0.0412], ["C", "2a", 0.2853, 0.5444, 0.6267], ["C", "2a", 0.2855, 0.2097, 0.0985], ["C", "2a", 0.2902, 0.9599, 0.8868], ["C", "2a", 0.3365, 0.1041, 0.8419], ["C", "2a", 0.334, 0.2297, 0.9478], ["H", "2a", 0.0053, 0.3771, 0.6858], ["H", "2a", 0.086, 0.5183, 0.851], ["H", "2a", 0.221, 0.1602, 0.3886], ["H", "2a", 0.2938, 0.4197, 0.6111], ["H", "2a", 0.2885, 0.8614, 0.8032], ["H", "2a", 0.3168, 0.7226, 0.4849], ["H", "2a", 0.3727, 0.118, 0.7233], ["H", "2a", 0.3696, 0.3433, 0.9156], ["H", "2a", 0.3662, 0.571, 0.7683], ["H", "2a", 0.4431, 0.9906, 0.4901], ["O", "2a", 0.0088, 0.6868, 0.4917], ["O", "2a", 0.3219, 0.9412, 0.4467], ["O", "2a", 0.3593, 0.6162, 0.5091], ["Cl", "2a", 0.1965, 0.7583, 0.0939], ["Cl", "2a", 0.2749, 0.3751, 0.2177]], "relaxed_in": "r²SCAN+rVV10", "starting_structure": "a measured one from the Crystallography Open Database"}, "ground_state": {"method": "r²SCAN+rVV10", "program": "dft", "energy_above_hull_meV_per_atom": 249, "band_gap_eV": 4.12, "magnetic_order": "none"}, "notes_on_the_results": {"notes": ["Spin–orbit coupling doesn't change the gap in r²SCAN on this structure, and so is taken not to change HSE06's.", "The remaining notes are on the crystal's structure and ground state.", "Its volume ends 5% smaller than in the measured structure from which it began. The calculation leaves out thermal and zero-point expansion."]}, "run_times": {"this_property": ["HSE06 single point with band energies (50 atoms, 20 k-points, bands at 6 k-points): 40 s on 16 vCPUs (AMD EPYC).", "r²SCAN single point, 2 runs (50 atoms): 15 s (3×3×3 k-mesh) and 20 s (72 k-points) on 16 vCPUs.", "r²SCAN single point with band energies, 3 runs (50 atoms, 3×3×3 k-mesh): from 23 s (bands at 27 k-points) to 31 s (bands at 72 k-points) on 16 vCPUs, summing to 80 s.", "r²SCAN+SOC single point with band energies (50 atoms, 3×3×3 k-mesh, with a search for the band edges over many further k-points): 91 s on 16 vCPUs (AMD EPYC).", "Together these used 66 vCPU-minutes.", "Of these, the runs added for a study of the band edges with spin–orbit coupling (methods run: r²SCAN, r²SCAN+SOC) used 55 vCPU-minutes.", "A calculation may also rest on runs that weren't added for it."]}}